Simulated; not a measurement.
{"formula": "YZn3As3", "space_group": "Ama2", "property": "electric field gradients and quadrupole couplings", "method": {"name": "r²SCAN", "program": "dft", "known_error": "In our tests on 74 crystals, 83 quadrupole couplings of various elements lay typically 10% from the measured ones, and within 25% four times in five, though small ones can be far off."}, "notes": ["The gradients are for atoms at rest. Vzz is the tensor's principal value of largest size. A coupling is the size of eQVzz/h, for the isotope's tabulated quadrupole moment Q (Stone, IAEA, INDC(NDS)-0833, 2021). A site's number counts its element's sites in the structure's order."], "caution": "The crystal's structure or ground state is in some doubt; see the notes after the results.", "values": {"sites": {"Y": {"Vzz_1e21_V_per_m2": 1.86, "asymmetry": 0.01}, "Zn1": {"Vzz_1e21_V_per_m2": 14.0, "asymmetry": 0.16, "isotope": "67Zn", "quadrupole_coupling_size_MHz": 41.2, "highest_NQR_line_MHz": 12.3}, "Zn2": {"Vzz_1e21_V_per_m2": -1.29, "asymmetry": 0.21, "isotope": "67Zn", "quadrupole_coupling_size_MHz": 3.8, "highest_NQR_line_MHz": 1.13}, "As1": {"Vzz_1e21_V_per_m2": 7.75, "asymmetry": 0.61, "Vzz_axis": "along a (towards a neighbouring Zn)", "isotope": "75As", "quadrupole_coupling_size_MHz": 58.3, "highest_NQR_line_MHz": 30.9}, "As2": {"Vzz_1e21_V_per_m2": -5.54, "asymmetry": 0.1, "Vzz_axis": "along a", "isotope": "75As", "quadrupole_coupling_size_MHz": 41.6, "highest_NQR_line_MHz": 20.9}}}, "structure": {"cell": {"a": 20.312, "b": 7.129, "c": 4.104}, "sites": [["Y", "4a", 0, 0, 0], ["Zn", "4b", 0.25, 0.1884, 0.4179], ["Zn", "8c", 0.1291, 0.3323, 0.0047], ["As", "4b", 0.25, 0.3567, 0.9137], ["As", "8c", 0.0845, 0.1663, 0.5015]], "relaxed_in": "r²SCAN", "starting_structure": "a guess, made by putting other elements into another crystal's structure, and relaxing or resizing it with learned potentials"}, "ground_state": {"method": "r²SCAN", "program": "dft", "energy_above_hull_meV_per_atom": 0, "magnetic_order": "none"}, "notes_on_the_results": {"notes": ["By Löwdin's projections, As1's p orbital along the axis of Vzz holds 1.53 electrons, and the two across it 1.57 each on average; As2's p orbital along the axis of Vzz holds 1.52 electrons, and the two across it 1.46 each on average. These counts move charge from anions to cations, so they compare only between sites with like neighbours, and to about 0.03 electron. In our tests an imbalance of under 0.2 electron followed the gradient poorly.", "The remaining notes are on the crystal's structure and ground state.", "In r²SCAN, a gap as narrow as this crystal's is often half the real one, or less."]}, "run_times": {"this_property": ["r²SCAN single point with electric field gradients (14 atoms, 192 k-points): 41 s on 4 vCPUs (AMD EPYC).", "r²SCAN single point (14 atoms, 192 k-points): 66 s on 4 vCPUs (AMD EPYC).", "Together these used 7.1 vCPU-minutes."]}}